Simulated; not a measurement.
{"formula": "TlAg2AsSe4", "space_group": "I222", "property": "Bader charges", "method": {"name": "r²SCAN+rVV10, with Bader's analysis of the density", "program": "our DFT code", "known_error": "In our tests on over 100 crystals, our DFT code's and VASP's mean charges of an element differed by 0.01 e in the median, and by about 0.3 e at most, in perchlorates, where our DFT code's match a calculation with all the electrons."}, "notes": ["A Bader charge is not an oxidation state: in a salt it's usually smaller, and in an alloy it also counts how the atoms share the space.", "Our own script averages the atoms' charges, and gives any maximum of the density on a bond between two like atoms of a non-metal or metalloid to those atoms.", "Electrons between the atoms, as in an electride, count as an atom's unless the density has a maximum there.", "The values leave out spin–orbit coupling.", "The remaining notes are on the crystal's structure and ground state.", "r²SCAN+rVV10 puts Cu's and Ag's filled d levels too high, so such a compound's gap is typically 0.6 to 1.1 eV too narrow, and can close."], "structure": {"cell": {"a": 7.057, "b": 7.158, "c": 8.173}, "sites": [["Tl", "2a", 0, 0, 0], ["Ag", "4j", 0, 0.5, 0.1878], ["As", "2c", 0, 0, 0.5], ["Se", "8k", 0.1938, 0.1967, 0.3438]], "relaxed_in": "r²SCAN+rVV10", "starting_structure": "a calculated one from the Alexandria database"}, "values": {"mean_charges_e": {"Tl": 0.59, "Ag": 0.34, "As": 0.64, "Se": -0.48}, "mean_basin_volumes_Å3": {"Tl": 28.6, "Ag": 21.9, "As": 17.4, "Se": 29.2}}, "ground_state": {"method": "r²SCAN+rVV10", "program": "our DFT code", "energy_above_hull_meV_per_atom": 23, "magnetic_order": "none"}, "run_times": {"this_property": ["Our DFT code, r²SCAN+rVV10 single point with Bader charges (8 atoms, 432 k-points): 47 s on 4 vCPUs (AMD EPYC)."]}}